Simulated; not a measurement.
{"formula": "Ca3Au2Al7", "space_group": "R-3m", "property": "Mössbauer parameters", "of": {"nucleus": "197Au"}, "method": {"name": "r²SCAN", "program": "dft", "known_error": "Those of linear gold(I) were 11 to 38% too small, and those of square-planar gold(III) up to 1.9 mm/s off, most of all where the measured one is near zero."}, "notes": ["Spin–orbit coupling is left out, which can move the gradients at and beside Au. In our tests it moved some heavy elements' by next to nothing, and Bi's in Bi₂Se₃ by over half.", "The line was fitted to shifts from −1.47 to +2.45 mm/s, so one outside that range may be further off."], "values": {"sites": {"Au": {"isomer_shift_mm_per_s": null, "quadrupole_splitting_mm_per_s": -1.68, "Vzz_1e21_V_per_m2": -15.8, "asymmetry": 0, "Vzz_axis": "along c"}}}, "structure": {"cell": {"a": 5.617, "c": 26.431}, "sites": [["Ca", "3a", 0, 0, 0], ["Ca", "6c", 0, 0, 0.1438], ["Au", "6c", 0, 0, 0.3359], ["Al", "3b", 0, 0, 0.5], ["Al", "18h", 0.1635, 0.8365, 0.2526]], "relaxed_in": "r²SCAN", "starting_structure": "a calculated one from the Alexandria database"}, "ground_state": {"method": "r²SCAN", "program": "dft", "energy_above_hull_meV_per_atom": 41, "magnetic_order": "none"}, "notes_on_the_results": {"notes": ["The parameters are for atoms at rest. Velocities are for the γ ray of 77.3 keV. The splitting has the sign of eQVzz, for the ground level's tabulated quadrupole moment Q of +547 mb (Stone, IAEA, INDC(NDS)-0833, 2021).", "At Au the isomer shift comes out as +4.14 mm/s.", "By Löwdin's projections in the DFT code, Au's d orbitals hold 9.60 electrons, and dxy + dx²−y² − (dxz + dyz)/2 − dz² is +0.09, with z along the axis of Vzz. These counts move charge from anions to cations, so they compare only between sites with like neighbours, and to about 0.03 electron. A positive imbalance makes Vzz more positive, but uneven p orbitals, which aren't counted, often outweigh it.", "The isomer shift is against a source in Pt, from the density at the nucleus by a straight line that is fitted to the measured shifts of 12 sites. It misses those by nearly a fifth of their range, so the shift isn't given as a value."]}, "run_times": {"this_property": ["r²SCAN single point with electric field gradients (12 atoms, 864 k-points): 45 s on 4 vCPUs (Intel Xeon).", "r²SCAN single point with electric field gradients on a coarser k-mesh as a check (12 atoms, 392 k-points): 26 s on 4 vCPUs (Intel Xeon).", "r²SCAN single point (12 atoms, 392 k-points): 16 s on 4 vCPUs (AMD EPYC).", "Together these used 5.8 vCPU-minutes."]}}